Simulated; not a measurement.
{"formula": "Mg2MnAl3S8", "space_group": "R-3m", "property": "Bader charges", "method": {"name": "r²SCAN, with Bader's analysis of the density", "program": "our DFT code", "known_error": "In our tests on over 100 crystals, our DFT code's and VASP's mean charges of an element differed by 0.01 e in the median, and by about 0.3 e at most, in perchlorates, where our DFT code's match a calculation with all the electrons."}, "notes": ["Sites are numbered by element in the order of the structure's list, and are given only where an element's atoms differ by 0.05 e or more.", "A Bader charge is not an oxidation state: in a salt it's usually smaller, and in an alloy it also counts how the atoms share the space.", "Our own script averages the atoms' charges, and gives any maximum of the density on a bond between two like atoms of a non-metal or metalloid to those atoms.", "Electrons between the atoms, as in an electride, count as an atom's unless the density has a maximum there.", "The remaining notes are on the crystal's structure and ground state.", "Without a U, r²SCAN can turn an insulating sulfide or selenide with moments into a metal, as r²SCAN did GaV₄S₈ in our tests, though most such metals had no gap in HSE06 either.", "r²SCAN can give a metal moments that are too large, or that the real one lacks, and can choose the wrong order."], "caution": "The crystal's structure or ground state is in some doubt; see the notes after the results.", "values": {"mean_charges_e": {"Mg": 1.68, "Mn": 1.37, "Al": 2.37, "S": -1.48}, "charges_of_unlike_sites_e": {"S1": -1.6, "S2": -1.44}, "mean_basin_volumes_Å3": {"Mg": 6.3, "Mn": 10.3, "Al": 4.7, "S": 28.6}}, "structure": {"cell": {"a": 7.204, "c": 17.741}, "sites": [["Mg", "6c", 0, 0, 0.3749], ["Mn", "3a", 0, 0, 0], ["Al", "9d", 0.5, 0, 0.5], ["S", "6c", 0, 0, 0.2385], ["S", "18h", 0.1519, 0.8481, 0.0892]], "relaxed_in": "r²SCAN", "starting_structure": "a calculated one from the Materials Project"}, "ground_state": {"method": "r²SCAN", "program": "our DFT code", "energy_above_hull_meV_per_atom": 31, "magnetic_order": "ferromagnetic"}, "notes_on_the_results": {"notes": ["The remaining notes are on the crystal's structure and ground state.", "The Mn ions lie on a symmetry axis and, by a rough count from the net moment, may have their d level partly filled, and no run started from a Jahn–Teller distortion that alternates from ion to ion. So r²SCAN could have missed a gap that needs such a distortion, or an order of the orbitals or charges.", "The ground state's Fermi level lies about 0.4 eV below a gap of about 0.9 eV, with 1 hole between them for every 14 atoms."]}, "run_times": {"this_property": ["Our DFT code, r²SCAN single point with Bader charges (14 atoms, 8×8×8 k-mesh, spin-polarised): 40 s on 16 vCPUs (Intel Xeon)."]}}